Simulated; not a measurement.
{"subject": "Segregation of P in place of Al to the coincidence interface of Al-terminated θ-CuAl2(001) with Ta-terminated WC-type TaN(0001)", "series": ["Guests in place of Al at the coincidence interface of Al-terminated θ-CuAl2(001) with Ta-terminated WC-type TaN(0001), in which the guest changes", "P in place of Al at the interfaces of CuAl2 (θ phase), in which the other material or the faces that meet changes"], "method": "Plane-wave PAW r²SCAN, at a cutoff of 510 eV, with no spin–orbit coupling, zero-point energy or entropy. The periodic cell has 198 sites and one guest for every 1.08 nm² of the interface, 8.5 Å from its images. Its size is fixed, and its second interface, whose atoms are held, is 13.0 Å away across the CuAl2. The learned potential PET-MAD proposed forms at the interface from 83 starts. r²SCAN relaxed 7 of those forms, mostly the likeliest to be lowest. The perfect crystal, in a cell of 96 sites, was searched likewise. Throughout, the perfect crystal included, the guest replaces one Al atom. It may prefer another sort of site, which isn't compared here. A guest beside a vacancy wasn't tried, and a large one may lie lower there. Nor was it tried on the sites of the TaN or inside that, where it may lie lower. Relaxations ran to 0.015 eV/Å, looser than the program's default, on 4 k-points with a Gaussian smearing of 0.25 eV. Each energy is a single point on 22 k-points, at a smearing of 0.15 eV, with a search for lower electronic states, extrapolated to no smearing. In those the program solves a few k-points and interpolates to the rest, which isn't its default, and the search's trials take a coarser mesh. The other cells' meshes are about as dense. The other methods are such single points on r²SCAN's lowest structures, scaled to their own volume of CuAl2: PBEsol (480 eV, lengths × 1.0011) and RPBE (480 eV, lengths × 1.0199). Neighbours are an element's atoms up to 1.25 times as far as its nearest. A Bader charge is left out where the program warned that the basins are ill-defined. A segregation energy is a form's energy less that of the guest's lowest form in the perfect crystal, so a negative one means that the interface binds it. Whether the guest would dissolve or precipitate isn't tested.", "known_errors": "In our tests on 6 cases at interfaces, twice the area moved the lowest segregation energy by 0.04 eV on average (8% of the mean size, and at most 0.11 eV), and the change in the work of separation by 0.07 eV on average (8% of the mean size, and at most 0.18 eV). Harder searches on other potentials found a form over 0.05 eV lower, in the bulk or at the interface, in none of 20 random cases, and on the faces in 4 of 20. None of those tests had a compound wire or SiO2. ", "lab_check": "Too few measurements could be compared to pass or fail our segregation energies at interfaces. Against the only one, a loosely measured enthalpy at Al's interface with Al₂O₃, r²SCAN bound the guest too weakly, by 57% of the measured size.", "clean_interface": {"method": "r²SCAN", "surface_cells_of_wire_and_partner": [3, 15], "angle_between_their_shortest_lattice_vectors_deg": 15.0, "wire_strain_percent": 0, "partner_principal_strains_percent": [0.1, -3.7], "wire_thickness_A": 13.0, "partner_thickness_A": 11.0, "wire_atoms_in_a_full_layer": 18, "wire_atoms_added_at_the_interface": 3, "wires_outer_layers": [{"atoms": 15, "spacing_from_the_partners_first_layer_A": 2.29}], "pairs_across_the_interface": {"Al-N": {"shortest_A": 3.65}, "Al-Ta": {"shortest_A": 2.73, "within_3.49_A": {"pairs_per_nm2": 41.7, "mean_A": 2.83}}, "Cu-Ta": {"shortest_A": 4.0}}, "work_of_separation_J_m2": 4.26, "parted_face": "The faces keep the interface's own arrangement or number of atoms, so they aren't both perfect.", "work_of_adhesion_against_a_perfect_face_J_m2": 3.75, "work_of_parting_one_layer_within_the_wire_J_m2": 2.36, "found_by": "learned potentials' searches over translations and the number of the wire's formula units, with the lowest forms relaxed in r²SCAN. The orientation and termination were chosen, and the interface was kept sharp.", "antisites": "Unlike atoms of the wire have changed places beside the clean interface, so some may lie on the other element's sites. Sites here are named by their atoms in the clean cell. So a guest or vacancy in such an atom's place is really on the other sublattice, and its binding includes that antisite's removal, while the other element in its place restores the crystal's order."}, "in_the_perfect_crystal": [{"form": "in place of Al", "r²SCAN": {"site_without_the_guest": {"neighbours": "4 Cu at a mean 2.56 Å and 11 Al at a mean 3.04 Å", "Voronoi_volume_A3": 15.6}, "guest_off_that_site_A": 0.88, "guest_to_neighbours_A": {"Cu": [2.38, 2.38], "Al": [2.44, 2.47, 2.47, 2.66]}, "guest_Voronoi_volume_A3": 15.4, "largest_move_of_the_host_A": 0.17, "guest_Bader_charge_e": -1.75}}], "at_the_interface": [{"form": "in place of Al, 1.1 Å from the plane", "such_places_per_nm2": 0.93, "r²SCAN": {"site_without_the_guest": {"neighbours": "1 Cu at a mean 2.36 Å, 3 Ta at a mean 2.77 Å and 7 Al at a mean 2.91 Å", "Voronoi_volume_A3": 16.4}, "guest_to_neighbours_A": {"Cu": [2.26], "Ta": [2.53, 2.56, 2.58], "Al": [2.8, 2.85, 2.87, 2.99, 3.03, 3.12]}, "guest_Voronoi_volume_A3": 15.7, "largest_move_of_the_host_A": 0.29, "guest_Bader_charge_e": -1.44, "segregation_energy_eV": -0.82}}, {"form": "in place of Al, 1.2 Å from the plane", "such_places_per_nm2": 0.93, "r²SCAN": {"site_without_the_guest": {"neighbours": "9 Al at a mean 2.95 Å, 3 Ta at a mean 2.85 Å, 2 Cu at a mean 3.40 Å and 3 N at a mean 4.41 Å", "Voronoi_volume_A3": 16.9}, "guest_off_that_site_A": 0.41, "guest_to_neighbours_A": {"Ta": [2.55, 2.55, 2.56], "Al": [2.81, 2.83, 2.87, 2.91, 2.94, 2.98, 3.02], "N": [3.39]}, "guest_Voronoi_volume_A3": 16.8, "largest_move_of_the_host_A": 0.26, "segregation_energy_eV": -0.6}}, {"form": "in place of Al, 1.2 Å from the plane", "such_places_per_nm2": 0.93, "r²SCAN": {"site_without_the_guest": {"neighbours": "1 Cu at a mean 2.44 Å, 7 Al at a mean 2.92 Å and 3 Ta at a mean 2.84 Å", "Voronoi_volume_A3": 17.3}, "guest_off_that_site_A": 0.36, "guest_to_neighbours_A": {"Cu": [2.37], "Ta": [2.54, 2.58, 2.62], "Al": [2.8, 2.8, 2.86, 2.97, 2.99, 3.13]}, "guest_Voronoi_volume_A3": 16.3, "largest_move_of_the_host_A": 0.29, "segregation_energy_eV": -0.59}}, {"form": "in place of Al, 1.2 Å from the plane", "such_places_per_nm2": 0.93, "r²SCAN": {"site_without_the_guest": {"neighbours": "8 Al at a mean 2.90 Å, 3 Ta at a mean 2.84 Å and 2 N at a mean 4.24 Å", "Voronoi_volume_A3": 17.7}, "guest_off_that_site_A": 0.32, "guest_to_neighbours_A": {"Ta": [2.56, 2.6, 2.63], "Al": [2.75, 2.84, 2.91, 2.95, 2.96, 2.98, 3.0], "N": [3.46]}, "guest_Voronoi_volume_A3": 17.5, "largest_move_of_the_host_A": 0.31, "guest_Bader_charge_e": -1.55, "segregation_energy_eV": -0.47}}, {"form": "in place of Al, 1.2 Å from the plane (the roomiest site)", "such_places_per_nm2": 0.93, "r²SCAN": {"site_without_the_guest": {"neighbours": "1 Cu at a mean 2.76 Å, 7 Al at a mean 2.95 Å and 3 Ta at a mean 2.87 Å", "Voronoi_volume_A3": 18.3}, "guest_off_that_site_A": 0.37, "guest_to_neighbours_A": {"Ta": [2.6, 2.6, 2.6], "Al": [2.77, 2.88, 2.91, 2.95, 2.98, 3.03], "N": [3.45], "Cu": [3.53, 4.15, 4.26]}, "guest_Voronoi_volume_A3": 18.7, "largest_move_of_the_host_A": 0.44, "segregation_energy_eV": -0.45}}, {"form": "in place of Al, 1.1 Å from the plane", "such_places_per_nm2": 0.93, "r²SCAN": {"site_without_the_guest": {"neighbours": "1 Cu at a mean 2.48 Å, 7 Al at a mean 2.87 Å and 3 Ta at a mean 2.82 Å", "Voronoi_volume_A3": 16.5}, "guest_to_neighbours_A": {"Cu": [2.32], "Ta": [2.56, 2.57, 2.61], "Al": [2.69, 2.79, 2.9, 2.99, 2.99, 3.12, 3.31]}, "guest_Voronoi_volume_A3": 15.6, "largest_move_of_the_host_A": 0.38, "segregation_energy_eV": -0.43}}, {"form": "in place of Al, 3.8 Å from the plane (the tightest site)", "such_places_per_nm2": 0.93, "r²SCAN": {"site_without_the_guest": {"neighbours": "5 Cu at a mean 2.60 Å and 6 Al at a mean 2.85 Å", "Voronoi_volume_A3": 15.2}, "guest_off_that_site_A": 0.66, "guest_to_neighbours_A": {"Cu": [2.34, 2.39, 2.47, 2.61, 2.83], "Al": [2.52, 2.63, 2.68, 2.71]}, "guest_Voronoi_volume_A3": 14.3, "largest_move_of_the_host_A": 0.83, "guest_Bader_charge_e": -1.38, "segregation_energy_eV": -0.19}}], "lowest_form": {"segregation_energy_eV": {"r²SCAN": -0.82, "PBEsol": -0.88, "RPBE": -0.72}, "agreement": "The methods agree on the sign. In r²SCAN, PBEsol and RPBE the interface binds the guest. They span 0.16 eV, or 18% of the largest."}, "cohesion": {"method": "The cell is parted between its two materials by 13 Å of vacuum, with a dipole correction, and relaxed. The change in the work of separation is the guest's energy on the faces less that in its lowest form at the interface (Rice and Wang's measure), so a positive one strengthens it and a negative one embrittles it. This is ideal brittle parting, with no plasticity, and it matters only as far as the guest gathers there. r²SCAN relaxed 9 of the potential's forms on the faces. The two materials stay joined at the cell's second interface.", "lab_check": "This sort missed its lab check, of the sign of a guest's effect on adhesion. With the guest in the lowest form that counted on either face, r²SCAN (in some cases r²SCAN+rVV10) had the right sign in 12 of 13 cases where it lowers a measured adhesion, and in 6 of 11 where it raises one (3 of 11 before we found values on oxides' faces unsound, and stopped counting them). With the guest kept on the wire's face those were 9 of 13 and 9 of 11. Most of the measurements are loose, and a bare face can be far more reactive than a real one.", "doubts": ["Some of these results are doubtful; see the notes after them."], "with_the_guest_on_the_face_of_the_wire": {"form": "0.5 Å beyond the outermost plane of the face of CuAl2, with one Al site left empty 2.7 Å away", "r²SCAN": {"site_without_the_guest": {"neighbours": "5 Al at a mean 2.75 Å and 1 Cu at a mean 2.68 Å"}, "guest_off_that_site_A": 2.66, "guest_to_neighbours_A": {"Al": [2.32, 2.35, 2.4]}, "largest_move_of_the_host_A": 0.8, "guest_Bader_charge_e": -2.02, "change_in_work_function_eV": 0.21, "segregation_energy_eV": -2.01}, "change_in_work_of_separation_eV_per_guest": {"r²SCAN": -1.18, "PBEsol": -0.81, "RPBE": -1.07}, "at_this_coverage": {"r²SCAN": {"J_m2": -0.18, "percent_of_the_clean_work": -4.1}}, "agreement": "The methods agree on the sign. In r²SCAN, PBEsol and RPBE it lowers the work of this parting, which isn't the easiest. They span 0.37 eV, or 31% of the largest."}, "with_the_guest_on_the_face_of_the_other_material": {"form": "1.8 Å beyond the outermost plane of the face of TaN, with one Al site left empty on the other face", "r²SCAN": {"site_without_the_guest": {"neighbours": "2 Cu at a mean 2.55 Å and 7 Al at a mean 2.87 Å"}, "guest_to_neighbours_A": {"Ta": [2.46, 2.5, 2.51], "N": [3.28]}, "largest_move_of_the_host_A": 0.44, "guest_Bader_charge_e": -1.06, "change_in_work_function_eV": 0.09, "segregation_energy_eV": -2.93}, "change_in_work_of_separation_eV_per_guest": {"r²SCAN": -2.11, "PBEsol": -1.73, "RPBE": -2.06}, "at_this_coverage": {"r²SCAN": {"J_m2": -0.31, "percent_of_the_clean_work": -7.3}}, "agreement": "The methods agree on the sign. In r²SCAN, PBEsol and RPBE it lowers the work of separation of the interface. They span 0.38 eV, or 18% of the largest."}, "notes_on_the_results": {"doubts": ["A form that counts on the faces moves three or more of the host's atoms by over 0.6 Å in this narrow cell, so its energy may depend on the coverage. ", "In r²SCAN, on the faces, the cell without the guest is magnetic, which may be an artefact.", "The clean CuAl2 parts more easily within itself, so this isn't where the joint would break, and its own atoms may also gain by staying on the other face.", "So its faces are metastable, and the value of a guest that disturbs them is unsure by up to about 1.5 eV."]}}, "structure": {"about": "The lowest form at the interface, relaxed in r²SCAN, in Å, from the guest outwards. The interface is normal to z.", "cell": [[6.001, 6.001, 0.0], [-12.001, 6.001, 0.0], [-0.927, -0.064, 23.993]], "atoms": "P 0.00 0.00 0.00; Cu 0.53 -0.86 -2.02; Ta 1.57 0.38 1.95; Ta -0.44 -1.62 1.93; Ta -1.26 1.18 1.92; Al 1.91 2.02 -0.36; Al -2.05 -1.94 -0.41; Al 2.74 -0.79 -0.34; Al -0.92 2.83 -0.33; Al 0.84 -2.88 -0.44; Al -2.99 0.83 -0.39; N -0.07 0.00 3.39; Al -0.30 1.38 -3.26; Ta 0.75 3.18 1.93; Ta -3.26 -0.82 1.91; Ta 2.35 -2.42 1.97; Cu -2.39 2.32 -2.18; Al -1.44 -1.74 -3.31; Al 2.62 0.24 -3.11; Cu 2.65 -2.28 -2.27; N 1.94 2.00 3.41; N 2.74 -0.80 3.41; N -2.07 -2.00 3.40; N 0.74 -2.80 3.41; N -0.87 2.80 3.40; Cu 0.62 -0.67 -4.42; N -2.87 0.79 3.39; Al -3.26 0.23 -3.20; Ta 3.55 2.39 1.95; Cu -0.46 3.99 -2.49; Cu 3.63 2.26 -2.04; Ta 4.35 -0.41 1.93; Ta 0.34 -4.40 1.93; Cu 0.84 -3.02 -3.66; Ta -2.07 3.99 1.93; Al 1.77 3.28 -3.18; Ta -4.08 2.00 1.93; Al 4.79 1.13 -0.31; Ta 1.54 0.40 4.84; Al -4.93 -1.24 -0.41; Ta -0.46 -1.60 4.84; Al -3.66 3.56 -0.37; Al 3.56 -3.67 -0.34; Ta -1.27 1.20 4.85; Cu -2.36 2.34 -4.50; Al 5.43 -1.64 -0.32; Al -1.36 0.26 -5.65; Ta 0.74 3.20 4.85; Ta 2.34 -2.41 4.85; Ta -3.26 -0.81 4.85; Al -5.72 1.58 -0.36; N 4.74 1.20 3.40; Al 2.21 -4.86 -2.70; Al 4.83 -1.70 -3.17; Al 1.61 1.29 -5.66; N -4.86 -1.21 3.40; N 3.54 -3.61 3.41; N -3.67 3.59 3.41; Cu 3.66 2.18 -4.47; Al -2.76 4.65 -3.15; Al 2.65 -1.76 -5.40; N -0.07 0.00 6.29; Al 5.49 1.00 -3.02; Al -4.76 2.71 -3.21; Ta -6.06 -0.02 1.95; Ta 5.14 -3.22 1.94; Al -0.35 -2.74 -5.75; Ta 3.16 -5.22 1.95; Al -0.25 3.22 -5.55; Ta 3.54 2.40 4.84; Ta 4.34 -0.41 4.84; Ta 0.34 -4.41 4.85; Ta -2.06 3.99 4.85; Ta -4.06 1.99 4.85; N 5.53 -1.61 3.41; Cu 3.73 -3.73 -4.19; Al -3.29 -1.75 -5.62; N -5.67 1.59 3.41; Cu -5.29 -0.74 -4.30; N 1.93 2.00 6.30; N 2.73 -0.80 6.29; N -2.07 -2.00 6.30; N 0.73 -2.80 6.29; Cu 0.73 -0.70 -6.87; N -0.87 2.80 6.31; N -2.87 0.80 6.31; Al 4.59 0.09 -5.54; Al -4.39 1.27 -5.57; Al -6.76 0.70 -2.79; Cu 6.99 -1.03 -2.05; Al 1.61 -4.63 -5.58; Ta 7.14 -1.22 1.97; Al 7.54 0.42 -0.24; Cu -2.25 2.30 -6.88; Al -7.62 -0.44 -0.38; Ta 5.14 -3.21 4.86; Ta -6.06 -0.01 4.85; Ta 3.14 -5.21 4.85; Al -3.21 4.33 -5.73; Ta 1.53 0.40 7.73; Ta -0.47 -1.60 7.75; N 4.74 1.20 6.29; Ta -1.27 1.20 7.77; N -4.86 -1.20 6.31; Cu 3.63 2.12 -6.88; N 3.54 -3.60 6.30; N -3.67 3.59 6.31; Cu 6.83 -0.75 -4.38; Al -1.46 -1.64 -7.88; Al -0.34 1.19 -8.17; N 7.54 0.40 3.41; N -7.66 -0.40 3.42; Ta 2.34 -2.41 7.74; Ta 0.73 3.20 7.77; Al -3.29 0.17 -7.79; Al 5.72 -2.78 -5.58; Ta -3.26 -0.80 7.78; Cu 3.68 -3.76 -6.67; Al 1.72 -2.78 -7.87; N 5.54 -1.61 6.30; N -5.67 1.60 6.31; Cu -5.37 -0.82 -6.77; Ta 7.14 -1.21 4.85; Ta 3.54 2.40 7.75; Ta 4.34 -0.41 7.74; Al 1.69 3.22 -8.13; Ta 0.34 -4.40 7.75; Ta -2.06 3.99 7.76; Ta -4.06 1.99 7.77; Al 2.55 0.33 -8.65; Al -7.37 0.21 -5.43; N -0.07 -0.01 9.19; Al 4.52 -1.61 -7.91; Cu 0.46 -1.13 -9.23; Al -4.35 3.20 -7.84; Cu 6.68 -0.74 -6.75; N 2.73 -0.80 9.14; N 1.94 2.00 9.19; N 0.73 -2.81 9.17; N -2.07 -2.00 9.20; Al -1.13 3.98 -8.73; N -0.87 2.81 9.24; N -2.86 0.79 9.23; Cu -2.62 1.99 -9.22; N 7.53 0.40 6.30; Ta 3.14 -5.20 7.75; Ta -6.06 -0.01 7.77; Ta 5.14 -3.21 7.78; Al 5.78 1.28 -7.89; N -7.66 -0.41 6.31; Al -6.29 1.27 -7.75; Cu 4.00 2.43 -9.22; N 4.74 1.21 9.17; N -4.85 -1.21 9.23; N 3.54 -3.59 9.21; Cu 3.63 -3.90 -9.07; N -3.67 3.60 9.19; Cu -5.17 -0.51 -9.16; Ta 7.14 -1.21 7.75; Ta 1.54 0.38 10.60; Ta -0.46 -1.63 10.64; Al -1.25 0.25 -10.76; Ta -1.26 1.17 10.71; N 5.53 -1.61 9.21; N -5.67 1.60 9.22; Al 0.91 1.98 -10.75; Ta 2.29 -2.37 10.62; Ta 0.75 3.18 10.71; Al -0.84 -2.29 -10.99; Ta -3.26 -0.82 10.76; Cu 1.39 -0.35 -11.21; Al 1.80 -2.83 -10.85; Al -3.37 -1.87 -10.75; Cu 6.87 -0.67 -9.12; Ta 4.29 -0.38 10.61; Ta 3.55 2.38 10.63; Cu -1.41 2.61 -11.13; Ta 0.32 -4.40 10.69; Ta -4.05 1.99 10.67; Ta -2.10 4.02 10.67; Al 3.86 -0.97 -10.95; Al -3.99 0.86 -10.95; Cu 3.25 1.50 -11.21; N 7.52 0.42 9.18; Al 8.94 0.05 -7.86; Cu 0.28 4.30 -11.13; Al 6.03 -3.15 -9.83; N -7.67 -0.39 9.19; Al -3.55 3.62 -10.92; Ta 3.11 -5.21 10.63; Ta -6.08 -0.03 10.66; Al 5.72 1.08 -10.85; Ta 5.14 -3.22 10.75; Cu 4.13 -3.46 -11.31; Ta 7.13 -1.19 10.63; Al -6.74 0.44 -10.94; Cu 6.35 -1.24 -11.31; Al 8.43 0.47 -10.96"}, "run_times": ["relaxations with the learned potential PET-MAD, which propose the guest's sites, 3 runs (96 to 198 atoms): 62 to 1,052 s each on 16 vCPUs (AMD EPYC, Intel Xeon).", "r²SCAN relaxation, 4 runs (96 atoms): 94 to 273 s each on 8 vCPUs (AMD EPYC, Intel Xeon).", "r²SCAN single point, with a search for lower electronic states, in the DFT code, 2 runs (96 atoms): 359 to 553 s each on 8 vCPUs (AMD EPYC, Intel Xeon).", "PBEsol stresses of the perfect crystal, for its lattice, in the DFT code (6 atoms): 51 s on 16 vCPUs (AMD EPYC).", "PBEsol single point, with a search for lower electronic states, in the DFT code, 2 runs (96 atoms): 179 to 186 s each on 8 vCPUs (AMD EPYC, Intel Xeon).", "RPBE stresses of the perfect crystal, for its lattice, in the DFT code (6 atoms): 49 s on 16 vCPUs (AMD EPYC).", "RPBE single point, with a search for lower electronic states, in the DFT code, 2 runs (96 atoms): 235 to 300 s each on 8 vCPUs (AMD EPYC, Intel Xeon).", "r²SCAN relaxation, 19 runs (198 atoms): 16 to 69 s each on one H100.", "r²SCAN relaxation, 9 runs (198 atoms): 380 to 1,298 s each on 16 vCPUs (AMD EPYC, Intel Xeon, Intel Xeon 6975P-C).", "r²SCAN single point, with a search for lower electronic states, in the DFT code, 4 runs (198 atoms): 80 to 444 s each on one H100.", "r²SCAN single point, with a search for lower electronic states, in the DFT code, 7 runs (198 atoms): 1,096 to 3,533 s each on 16 vCPUs (AMD EPYC, Intel Xeon).", "PBEsol single point, with a search for lower electronic states, in the DFT code, 5 runs (198 atoms): 32 to 85 s each on one H100.", "RPBE single point, with a search for lower electronic states, in the DFT code, 5 runs (198 atoms): 32 to 206 s each on one H100."]}